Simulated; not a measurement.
{"series": "Core levels of the products of the adsorption of the hydrides of C, N, O and F on bare monoclinic HfO₂(-111)", "what_changes": "the element", "about": "These values are gathered from the members' own records, and the series may have further members that aren't given here. A pair of members is compared in the methods that have both. The methods disagree on it if two put it in opposite orders, each by more than any stated margin, and it's otherwise too close to tell if one is within that margin. Signs are counted likewise. A percentage is null where the mean size is within the margin. Agreement between methods doesn't show that they're right.", "quantities": [{"quantity": "shift of the named atom's line from the free molecule's, in eV", "methods_and_checks": ["Plane-wave PAW DFT in VASP 6.6.1, as the difference of total energies with and without a core hole, corrected on a surface for the hole's periodic images. Each functional takes the same structure, which r²SCAN+rVV10 in our DFT code relaxed, mostly from a learned potential's proposal. Each element's binding energies are tied to one measured line, so the functionals' agreement on their size shows little, and it's their changes between members that test them. The runs have a frozen core, and on our test molecules r²SCAN's 2p shifts of Al, Si, P and S were on average 6 to 7% larger than all-electron PySCF's, by up to 0.6 eV, and some metals' were off by as large a share or more. A small shift whose initial- and final-state parts nearly cancel can be off by a larger one. A member with unlike atoms of an element gives the sort that its note names. Unless the quantity names an element, that atom can be of another element from one member to the next, as the one that binds comes first. Outside metals each face has its own zero, its vacuum level, so a change of binding energy between faces includes that of their potentials, and spectra wouldn't show it as it stands. Members can differ in their site and coverage, and their own records have the known errors."], "members": [{"member": "H2O", "note": "1s of O in OH, bonded to H, and to Hf of the surface; counted from free H2O's O bonded to 2 H; its sort is unchecked against measurements", "r²SCAN": -3.79, "HSE06": -3.83, "PBEsol": -3.71}, {"member": "HF", "note": "1s of F, bonded to Hf of the surface; counted from free HF's F bonded to H; its sort is unchecked against measurements", "r²SCAN": -5.13, "HSE06": -5.22, "PBEsol": -5.08}], "agreement": {"margin": 0.1, "all methods": {"on_each_member's_sign": {"agree": 2, "disagree": 0}, "on_each_pair's_order": {"agree": 1, "disagree": 0}}, "HSE06 against r²SCAN": {"on_each_member's_sign": {"agree": 2, "disagree": 0}, "on_each_pair's_order": {"agree": 1, "disagree": 0}, "mean_difference": -0.065, "mean_absolute_difference_as_percent_of_the_mean_size": 1.5, "mean_absolute_difference_in_changes_between_members_as_percent_of_their_mean_size": 3.7}, "PBEsol against r²SCAN": {"on_each_member's_sign": {"agree": 2, "disagree": 0}, "on_each_pair's_order": {"agree": 1, "disagree": 0}, "mean_difference": 0.065, "mean_absolute_difference_as_percent_of_the_mean_size": 1.5, "mean_absolute_difference_in_changes_between_members_as_percent_of_their_mean_size": 2.2}}}, {"quantity": "shift from the substrate's own line, of a surface atom that the species has changed, in eV", "methods_and_checks": ["Plane-wave PAW DFT in VASP 6.6.1, as the difference of total energies with and without a core hole, corrected on a surface for the hole's periodic images. Each functional takes the same structure, which r²SCAN+rVV10 in our DFT code relaxed, mostly from a learned potential's proposal. Each element's binding energies are tied to one measured line, so the functionals' agreement on their size shows little, and it's their changes between members that test them. The runs have a frozen core, and on our test molecules r²SCAN's 2p shifts of Al, Si, P and S were on average 6 to 7% larger than all-electron PySCF's, by up to 0.6 eV, and some metals' were off by as large a share or more. A small shift whose initial- and final-state parts nearly cancel can be off by a larger one. A member with unlike atoms of an element gives the sort that its note names. Unless the quantity names an element, that atom can be of another element from one member to the next, as the one that binds comes first. Outside metals each face has its own zero, its vacuum level, so a change of binding energy between faces includes that of their potentials, and spectra wouldn't show it as it stands. Members can differ in their site and coverage, and their own records have the known errors."], "members": [{"member": "H2O", "note": "4f7/2 of surface Hf bonded to 6 O, and to O of the species; its sort is unchecked against measurements", "r²SCAN": -0.17, "HSE06": -0.17, "PBEsol": -0.16}, {"member": "HF", "note": "4f7/2 of surface Hf bonded to 6 O, and to F of the species; its sort is unchecked against measurements", "r²SCAN": -0.04, "HSE06": -0.03, "PBEsol": -0.04}], "agreement": {"margin": 0.1, "all methods": {"on_each_member's_sign": {"agree": 1, "disagree": 0, "too_close_to_tell": 1}, "on_each_pair's_order": {"agree": 1, "disagree": 0}}, "HSE06 against r²SCAN": {"on_each_member's_sign": {"agree": 1, "disagree": 0, "too_close_to_tell": 1}, "on_each_pair's_order": {"agree": 1, "disagree": 0}, "mean_difference": 0.005, "mean_absolute_difference_as_percent_of_the_mean_size": 4.8, "mean_absolute_difference_in_changes_between_members_as_percent_of_their_mean_size": 7.7}, "PBEsol against r²SCAN": {"on_each_member's_sign": {"agree": 1, "disagree": 0, "too_close_to_tell": 1}, "on_each_pair's_order": {"agree": 1, "disagree": 0}, "mean_difference": 0.005, "mean_absolute_difference_as_percent_of_the_mean_size": 4.8, "mean_absolute_difference_in_changes_between_members_as_percent_of_their_mean_size": 7.7}}}]}